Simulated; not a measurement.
{"formula": "La3Fe2Ga3", "space_group": "C2/m", "property": "plasma frequency and Fermi velocity", "method": {"name": "r²SCAN", "program": "The DFT code and BoltzTraP2 26.3.1", "known_error": "In our tests on 28 metals, its plasma frequencies missed the measured ones by 13% in the median and were mostly too high, most of all in the magnets Fe and FeSn, at 1.7 and 2.6 times the measured."}, "notes": ["BoltzTraP2 interpolated the bands from 2448 irreducible k-points. The sums over the Fermi surface are at 300 K, without spin–orbit coupling. The plasma frequency is Drude's, unscreened. All electrons are taken to have one mean free path λ, which isn't calculated. Correlations that make electrons heavier are left out.", "These are the figures of the magnetic order that is given, and can change much with that order.", "The remaining notes are on the crystal's structure and ground state.", "r²SCAN puts the magnetic metals Cr, Fe and Co too low in energy beside many of their compounds, so one that has been made can seem unstable, most of all where that element is among its competing phases.", "r²SCAN can give a metal moments that are too large, or that the real one lacks, and can choose the wrong order."], "structure": {"cell": {"a": 17.017, "b": 4.186, "c": 5.216, "beta": 97.3}, "sites": [["La", "2a", 0, 0, 0], ["La", "4i", 0.1544, 0, 0.5613], ["Fe", "4i", 0.2215, 0, 0.0692], ["Ga", "2d", 0, 0.5, 0.5], ["Ga", "4i", 0.3576, 0, 0.941]], "relaxed_in": "r²SCAN", "starting_structure": "a calculated one from the Alexandria database"}, "values": {"plasma_frequency_eV": 2.56, "rms_fermi_velocity_1e5_m_per_s": 3.19, "resistivity_times_mean_free_path_1e-16_ohm_m2": 26.1, "lowest_plasma_frequency_eV": 2.49, "highest_plasma_frequency_eV": 2.62, "resistivity_times_mean_free_path_along_best_axis_1e-16_ohm_m2": 25.3, "resistivity_times_mean_free_path_along_worst_axis_1e-16_ohm_m2": 27.5, "spin_polarisation_of_current_percent": 9}, "ground_state": {"method": "r²SCAN", "program": "dft", "energy_above_hull_meV_per_atom": 170, "magnetic_order": "ferromagnetic"}, "notes_on_the_results": {"notes": ["The plasma frequency is 2.62 eV at 21° from c, 2.57 along b and 2.49 at 10° from [101], with a root mean square of 2.56.", "The resistivity times λ is 25.3 × 10⁻¹⁶ Ω m² normal to the ab plane, 25.4 along b and 27.5 along a, with a harmonic mean of 26.1.", "The mean plasma frequency is 1.89 eV for the majority spin and 1.73 eV for the minority spin, which add in squares. In these sums the two spins have 0.26 and 0.31 states per eV and atom, with root-mean-square velocities of 3.48 and 2.92 × 10⁵ m/s. With one relaxation time, the current's spin polarisation is 9%, in favour of the majority spin."]}, "run_times": {"this_property": ["r²SCAN single point with band energies, 9 runs (8 atoms, 576 k-points, spin-polarised): from 30 s (bands at 320 k-points) to 77 s (bands at 816 k-points) on 16 vCPUs, summing to 8.6 min.", "BoltzTraP2, band interpolation and Boltzmann transport, 4 runs (8 atoms): from 4 s (12 bands, 109 irreducible k-points) to 32 s (13 bands, 2,448 irreducible k-points) on 4 vCPUs (AMD EPYC), summing to 47 s.", "Together these used 2.3 vCPU-hours."]}}